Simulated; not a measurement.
{"formula": "BiAl2S4", "space_group": "P4/nnc", "property": "point defect", "of": {"defect": "Al vacancy", "site": ["Al", "4d", 0.25, 0.75, 0]}, "method": {"name": "r²SCAN supercell at one k-point, searched from several starting structures in PBEsol, corrected for its size, and set against HSE06's band edges", "program": "VASP 6.6.1, with our DFT code for the band edges and the permittivity, and pydefect 0.10.1 for the correction", "known_error": "This sort of defect wasn't checked systematically, but donors' levels deeper than 0.1 eV were 0.4 eV from measured ones on average, and anion vacancies' 0.6 eV; formation energies were 0.5 eV off for Schottky and Frenkel pairs, nearly all in halides, and a like calculation of neutral oxygen vacancies was 0.8 eV off."}, "notes": ["The band edges are HSE06's, by our DFT code, 3.4 eV apart. Aligned by the mean electrostatic potential, HSE06's valence-band top lies 0.30 eV below r²SCAN's, and its conduction-band bottom 0.11 eV above r²SCAN's, whose gap is 2.97 eV with the supercell's settings. These values leave out spin–orbit coupling, which narrows the ground state's gap by 0.96 eV. Unless it is said below, a deep level stays put while those edges move, so its depth changes by that edge's shift.", "Only the nearest neighbours are listed, so longer bonds may be left out.", "The remaining notes are on the crystal's structure and ground state.", "Without spin–orbit coupling, the gap in r²SCAN of a compound of Pb, Bi or Po can be far wider than the real one, as it is in PbTe and Bi₂Te₃.", "With spin–orbit coupling a gap in r²SCAN is usually too narrow, so it needn't be nearer the real one than the gap without."], "caution": "Some of these results are doubtful; see the notes after them.", "structure": {"origin_choice": 2, "cell": {"a": 7.621, "c": 11.944}, "sites": [["Bi", "4e", 0.25, 0.25, 0.1188], ["Al", "4c", 0.25, 0.75, 0.75], ["Al", "4d", 0.25, 0.75, 0], ["S", "16k", 0.0895, 0.5944, 0.6251]], "relaxed_in": "r²SCAN", "starting_structure": "a calculated one from the Materials Project"}, "values": {"stable_charges": null, "transition_levels": null, "formation_energy_with_fermi_level_at_valence_band_top_eV": null, "formation_energy_with_fermi_level_in_mid_gap_eV": null}, "ground_state": {"method": "r²SCAN", "program": "our DFT code", "energy_above_hull_meV_per_atom": 0, "magnetic_order": "none"}, "notes_on_the_results": {"notes": ["Charges from +3 to −3 were calculated, in a supercell of 56 atoms whose images lie 10.8 Å apart. There, at one mean-value k-point, away from Γ, VASP relaxed 26 defect structures with PBEsol, and then, with r²SCAN, the best at each charge that the defect held. A relaxation stops, often at its first step in the second functional, once it is predicted to gain under 4 meV more in the first or 8 meV in the second, and that gain is counted. One that runs out of steps may have up to 50 meV left. The size correction (after Kumagai and Oba) uses a static permittivity of 7.6 to 15.8 by axis. Of two sites it is on the one that is lowest at a charge of +1, by 0.26 eV in PBEsol. Its other charges were started only there, and on another site its levels may differ.", "The defect's levels aren't settled, since at a charge of +3 the whole cell rearranged. Started from the same rearrangement, the perfect supercell gains nothing that matters in PBEsol, so the rearrangement is the defect's own, and reaches too far for this cell.", "The study goes on without counting those runs of the defect, so none of the numbers below is settled. As the Fermi level rises through the gap, the defect's charge goes from +3 to +1, then −1, then −3. (+3/+1) isn't settled: at a charge of +2, its electron might trap itself in so polar a crystal, and no distortion that would trap it was calculated. Whatever that state's energy, the charges +3 and +1 cross 0.31 eV above the valence-band top and 3.07 eV below the conduction-band bottom. The charge of +1 may not be stable at all, since the state at a charge of +2 may lie lower. (+1/−1) lies 0.96 eV above the valence-band top and 2.42 eV below the conduction-band bottom. It takes more than one electron at once (negative U), and there the charge 0 lies 0.13 eV higher with its hole self-trapped (and its self-interaction taken out). (−1/−3) lies 1.62 eV above the valence-band top and 1.76 eV below the conduction-band bottom. It takes more than one electron at once (negative U), and there the charge −2 lies 0.31 eV higher.", "At a charge of +1, one Bi atom nearby moves 1.9 Å, and then has 4 S at 2.58 to 3.08 Å, while 2 other Bi atoms move 1.1 to 1.8 Å, and 7 atoms have between them formed 4 Bi–S bonds of 2.53 to 2.93 Å. At a charge of +3, one Bi atom nearby moves 1.8 Å towards the site, and then has 4 S at 2.47 to 3.00 Å, while 2 other Bi atoms move 1.1 to 1.2 Å, and 6 atoms have between them formed 1 S–S bond of 2.11 Å and 3 Bi–S bonds of 2.67 to 2.86 Å. At a charge of −1, one Bi atom nearby moves 1.8 Å towards the site, and then has 3 S at 2.53 to 2.74 Å, while one other Bi atom moves 1.1 Å towards the site, and 4 atoms have between them formed 2 Bi–S bonds of 2.53 to 2.83 Å. At a charge of −3, its 4 nearest S (at first 2.27 Å away) move about 0.2 Å outwards.", "Formation energy, not settled: 1.53 eV with the Fermi level in mid-gap (0.82 eV at the valence-band top and −3.53 eV at the conduction-band bottom), under the conditions of growth that favour the defect most, with a chemical potential, counted from the element at 0 K, of −2.95 eV for Al, in equilibrium with solid Al₂S₃ from the Materials Project and solid Bi₂S₃ from the Materials Project. Under the conditions that favour it least, it costs 1.37 eV more. Where the energy is below zero, the defect would form until it had moved the Fermi level.", "At a charge of −2 the defect can capture a hole from the valence-band top, which frees 1.93 eV. Its luminescence isn't settled, since its levels aren't, so these numbers are only for information. The atoms then move, by 15.2 amu^½ Å in mass-weighted distance, and give 1.14 eV to phonons, so the emission peaks at 0.78 eV. Of that relaxation, 0.13 eV is the correction for the cell's size, mostly for the ions' polarisation beyond it. The motion and its forces are only those within the cell. By the forces that set off that motion, the phonons' mean energy is 9 meV, and so the Huang–Rhys factor is 126. That makes the band 0.24 eV wide at half its height in the cold, and 0.58 eV at 300 K. The two states' parabolas cross 0.13 eV up, which is the classical barrier to capture without light. Any error in HSE06's gap passes into these energies. This capture is at the level (−1/−2), 1.93 eV above the valence-band top and 1.45 eV below the conduction-band bottom. That isn't among the levels above, since the state at a charge of −2 misses being stable by 0.31 eV where it comes nearest. In that state, with one unpaired electron and 84% of the atoms' spin on one Bi, one Bi atom nearby moves 1.5 Å towards the site, and then has 3 S at 2.51 to 2.75 Å.", "At a charge of +3 at least one starting structure didn't settle, or rearranged the whole cell, and is left out.", "These further numbers aren't settled. Another state at a charge of +3 isn't counted, since the whole cell rearranged. A state at a charge of +2 isn't counted, since this method can't put a further, loosely held hole on the same footing as the trapped first one. If they are counted, then by r²SCAN's own states, at +3, +2, +1, 0, −1, −2 and −3, without the trapped one, (+3/+1) lies 0.61 eV above the valence-band top, and the metastable (+3/+2) lies 0.83 eV above the valence-band top."]}, "run_times": {"this_property": ["Our DFT code, r²SCAN single point (28 atoms, 18 k-points): 14 s on 4 vCPUs (AMD EPYC).", "Our DFT code, HSE06 single point with band energies (28 atoms, 18 k-points, bands at 4 k-points): 2.2 min on 32 vCPUs (AMD EPYC).", "Our DFT code, r²SCAN single point with band energies (28 atoms, 32 k-points, bands at 4 k-points): 23 s on 4 vCPUs (AMD EPYC).", "Our DFT code, r²SCAN DFPT Γ-point phonons, permittivity and Born charges with their ground state (28 atoms, 18 k-points, further k-points of its own for the field's response): 62 s on 16 vCPUs (AMD EPYC).", "pydefect, finite-size charge corrections, 59 runs: 2 to 6 s each on 4 vCPUs, summing to 3.3 min.", "Its runs, timed or not, include those on the perfect crystal, and any on an element, but not those behind its hull of competing phases."]}}